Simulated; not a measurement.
{"reaction": "HfCl3Br → HfCl3 + Br", "what": "Loss of Br from bromotrichlorohafnium as a radical, in the gas", "about": "Each species is calculated as one uncharged molecule in vacuum, in its lowest form found, whatever its form in a real solid, liquid or vapour. Molecules are chosen to fill series, and some have never been made.", "series": ["Loss of Br from MCl3Br as a radical, in the gas", "Loss of X from HfCl3X as a radical, in the gas", "Loss of Br from HfBrZ3 as a radical, in the gas"], "method": {"program": "The DFT code, in Gaussian basis sets, with all electrons and scalar relativity (X2C).", "structures": "Shapes, conformers and spins were searched with the learned potential OrbMol-v2. The lowest few of each spin were then relaxed in PBE0-D3(BJ), which also gave the harmonic vibrations. That used x2c-TZVPPall on C and H, and the energies' basis on other atoms.", "energies": "Single points on those structures, each with a search for lower electronic states, in x2c-TZVPPall (quadruple zeta from K on) with added diffuse functions, and with no counterpoise correction. Open shells are unrestricted, and so is a singlet where that lowers it. Each species has the spin that is lowest in ωB97M-V, which is the main method. ωB97M(2) is a double hybrid. Its second-order term can fail badly for a partly filled d shell, above all in the first row.", "CCSD(T)": "On restricted Hartree–Fock orbitals, in x2c-TZVPPall, plus MP2's change on going to x2c-QZVPPall with added diffuse functions. Hf to Hg instead have cc-pwCVTZ-PP and cc-pwCVQZ-PP, with core potentials. The valence is correlated, with any shells just under it, and the rest is frozen. It isn't extrapolated to a complete basis.", "thermal_terms": "An ideal gas at 1 bar, of rigid rotors with PBE0-D3(BJ)'s unscaled harmonic vibrations. The entropy of modes under about 100 cm⁻¹ is damped by Grimme's formula. Only one conformer counts, so entropies and free energies of floppy molecules are rough. All the methods share these terms, and the spin–orbit shift.", "charges_and_bond_orders": "Intrinsic charges and spin populations come from the DFT code's own form of intrinsic atomic orbitals, and bond orders are Wiberg–Mayer indices in similar orbitals.", "spin_orbit_coupling": "Its shift is that of self-consistent two-component PBE0, in a triple-zeta basis with spin–orbit core potentials on heavy atoms. A light degenerate radical has its first-order lowering instead, and a free F, Cl or Br atom has its hydride's shift plus that lowering (an atom's from the DFT code's built-in PBE atom)."}, "check_against_measurements": "This reaction counts as unchecked, as the check had too few cases like it. On 30 measured transition metals' bond enthalpies (nearly all to F, Cl or methyl, and none of them to Zr or Hf), ωB97M-V is off by a mean of 18 kJ/mol (4.8%), and passes the marks that were set beforehand.", "check_of_the_search": "Of 139 random reactions that were searched again, with 2.5 times the effort and other random starts, 0 of 263 species and 2 of 32 saddles came out over 4 kJ/mol lower. The largest fall in a barrier was 41 kJ/mol (13%). The reaction enthalpies moved by a mean of 0.1 kJ/mol (0.04%). That leaves out 1 whose repeat hadn't ended.", "products_less_reactants": {"enthalpy_at_298_K_kJ_per_mol": {"ωB97M-V": 424.6, "PBE0-D3(BJ)": 431.2, "r²SCAN-D4": 436.9, "ωB97M(2)": 436.8, "CCSD(T)": 436.8}, "agreement": "The 5 values agree on its sign. They span 12 kJ/mol, or 3% of ωB97M-V's.", "its_parts_kJ_per_mol": {"ωB97M-V electronic energy": 442.3, "spin–orbit shift": -15.8, "PBE0-D3(BJ) zero-point energy": -3.2, "heating to 298 K": 1.4}, "PBE0-D3(BJ)_entropy_at_298_K_J_per_mol_K": 133, "ωB97M-V_Gibbs_energy_at_1_bar_kJ_per_mol": {"298 K": 385, "500 K": 358, "700 K": 331}, "D3(BJ)_dispersion's_part_of_PBE0's_value_kJ_per_mol": 8.4}, "the_broken_bond_in_PBE0-D3(BJ)": {"ligand": "Br", "distances_Å": {"Hf–Br": 2.453}, "bond_order": 1.11, "relaxed_force_constant_N_per_m": 222, "ligand's_intrinsic_charge_e": -0.28, "ligand's_Bader_charge_e": -0.57, "electronic_energy_to_part_the_unrelaxed_fragments_kJ_per_mol": 475, "their_relaxation_afterwards_kJ_per_mol": {"the rest": -27, "the ligand": 0}}, "ceilings_on_the_rate": {"method": "A rough ceiling, as no path was searched: the equilibrium constant, times the rate at which the two products would rejoin if every collision of hard spheres 5 Å across did so, and at most kT/h. A barrier to rejoining, a change of spin or the need to line up makes the real rate lower, perhaps by powers of ten. It's the forward rate alone, in the high-pressure limit, so a small molecule at a reactor's pressure can be far slower, and a surface far faster. The rates aren't checked against measurements, and an error of 10 kJ/mol changes one 8-fold at 300 °C. The methods share their entropies, whose error can be tenfold too, and isn't in the spread.", "200 °C": {"log10_of_the_rate_per_s": {"ωB97M-V": -30.2, "PBE0-D3(BJ)": -30.9, "r²SCAN-D4": -31.6, "ωB97M(2)": -31.5, "CCSD(T)": -31.5}, "spread_across_methods_in_powers_of_ten": 1.4, "in_ωB97M-V": {"set_by": "the products' parting", "ΔH_kJ_per_mol": 424, "log10_of_the_prefactor_of_exp(−ΔH/RT)_per_s": 16.6}}, "300 °C": {"log10_of_the_rate_per_s": {"ωB97M-V": -22.0, "PBE0-D3(BJ)": -22.6, "r²SCAN-D4": -23.2, "ωB97M(2)": -23.2, "CCSD(T)": -23.2}, "spread_across_methods_in_powers_of_ten": 1.1, "in_ωB97M-V": {"set_by": "the products' parting", "ΔH_kJ_per_mol": 424, "log10_of_the_prefactor_of_exp(−ΔH/RT)_per_s": 16.6}}, "400 °C": {"log10_of_the_rate_per_s": {"ωB97M-V": -16.3, "PBE0-D3(BJ)": -16.8, "r²SCAN-D4": -17.3, "ωB97M(2)": -17.3, "CCSD(T)": -17.3}, "spread_across_methods_in_powers_of_ten": 1.0, "in_ωB97M-V": {"set_by": "the products' parting", "ΔH_kJ_per_mol": 423, "log10_of_the_prefactor_of_exp(−ΔH/RT)_per_s": 16.5}}}, "species": [{"species": "HfCl3Br", "name": "bromotrichlorohafnium", "formula": "BrCl3Hf", "spin": "singlet", "starts_relaxed": {"by the learned potential": 16, "by DFT, until clearly higher": 3}, "in_PBE0-D3(BJ)": {"bonds_to_the_centre": [{"ligand": "Cl", "count": 3, "distances_Å": {"Hf–Cl": 2.301}, "bond_order": 1.08, "relaxed_force_constant_N_per_m": 263, "ligand's_intrinsic_charge_e": -0.3}, {"ligand": "Br", "count": 1, "distances_Å": {"Hf–Br": 2.453}, "bond_order": 1.11, "relaxed_force_constant_N_per_m": 222, "ligand's_intrinsic_charge_e": -0.28}], "angles_degrees": {"Br–Hf–Cl": [110], "Cl–Hf–Cl": [109]}, "centre's_charge_e": {"intrinsic": 1.18, "Bader": 2.39}, "dipole_moment_D": 0.15, "highest_filled_level_eV": -9.2, "orbital_gap_eV": 7.06, "zero_point_energy_kJ_per_mol": 11.5, "entropy_at_298_K_J_per_mol_K": 389, "strongest_harmonic_infrared_bands_[cm⁻¹,km/mol]": [[102, 2], [266, 30], [394, 112], [396, 81]], "atoms_Å": "Hf 0.000 0.000 0.000; Cl 0.061 1.629 1.624; Cl -0.588 -2.009 0.957; Cl -1.562 0.573 -1.590; Br 2.208 -0.199 -1.049"}}, {"species": "HfCl3", "name": "hafnium trichloride", "formula": "Cl3Hf", "spin": "doublet", "⟨S²⟩_in_ωB97M-V": 0.751, "starts_relaxed": {"by the learned potential": 16, "by DFT, until clearly higher": 5}, "in_PBE0-D3(BJ)": {"bonds_to_the_centre": [{"ligand": "Cl", "count": 3, "distances_Å": {"Hf–Cl": 2.307}, "bond_order": 1.06, "relaxed_force_constant_N_per_m": 251, "ligand's_intrinsic_charge_e": -0.33}], "angles_degrees": {"Cl–Hf–Cl": [120]}, "centre's_charge_e": {"intrinsic": 1.0, "Bader": 1.93}, "centre's_intrinsic_spin_population": 1.05, "dipole_moment_D": 0.0, "highest_filled_level_eV": -6.13, "orbital_gap_eV": 3.63, "zero_point_energy_kJ_per_mol": 8.3, "entropy_at_298_K_J_per_mol_K": 347, "strongest_harmonic_infrared_bands_[cm⁻¹,km/mol]": [[393, 173]], "atoms_Å": "Hf 0.000 0.000 0.000; Cl 0.525 -2.243 0.124; Cl -2.089 0.659 -0.722; Cl 1.567 1.585 0.594"}}, {"species": "Br", "name": "bromine atom", "formula": "Br", "smiles": "[Br]", "spin": "doublet", "⟨S²⟩_in_ωB97M-V": 0.752}], "run_times": ["search over shapes, conformers and spins, with the learned potential OrbMol-v2, 2 runs (4 to 5 atoms): 13 to 17 s each on 4 vCPUs (AMD EPYC).", "PBE0-D3(BJ) relaxations and vibrations, in the DFT code, 3 runs (1 to 5 atoms): 7 to 673 s each on 4 vCPUs (AMD EPYC, Intel Xeon).", "single points in four functionals, with PBE0's charges and bond orders, in the DFT code, 3 runs (1 to 5 atoms): 12 to 157 s each on 4 vCPUs (AMD EPYC, Intel Xeon).", "PBE0 single points without and with spin–orbit coupling, in the DFT code, 3 runs (2 to 5 atoms): 3 to 28 s each on 4 vCPUs (AMD EPYC).", "CCSD(T) in a triple-zeta basis, and MP2 in a quadruple-zeta one, in the DFT code (5 atoms): 52 s on 16 vCPUs (AMD EPYC).", "CCSD(T) in a triple-zeta basis, and MP2 in a quadruple-zeta one, in the DFT code (4 atoms): 118 s on 8 vCPUs (AMD EPYC).", "CCSD(T) in a triple-zeta basis, and MP2 in a quadruple-zeta one, in the DFT code (1 atoms): 4 s on 4 vCPUs (AMD EPYC).", "PBE0-D3(BJ) single points of the two unrelaxed fragments, in the DFT code (4 atoms): 18 s on 4 vCPUs (AMD EPYC)."]}